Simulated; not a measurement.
{"formula": "NbCd3", "space_group": "Pm-3m", "property": "Bader charges", "method": {"name": "r²SCAN, with Bader's analysis of the density", "program": "our DFT code", "known_error": "In our tests on over 100 crystals, our DFT code's and VASP's mean charges of an element differed by 0.01 e in the median, and by about 0.3 e at most, in perchlorates, where our DFT code's match a calculation with all the electrons."}, "notes": ["A Bader charge is not an oxidation state: in a salt it's usually smaller, and in an alloy it also counts how the atoms share the space.", "Our own script averages the atoms' charges, and gives any maximum of the density on a bond between two like atoms of a non-metal or metalloid to those atoms.", "Electrons between the atoms, as in an electride, count as an atom's unless the density has a maximum there."], "values": {"mean_charges_e": {"Nb": 0.76, "Cd": -0.25}, "mean_basin_volumes_Å3": {"Nb": 18.1, "Cd": 19.9}}, "structure": {"cell": {"a": 4.272}, "sites": [["Nb", "1a", 0, 0, 0], ["Cd", "3c", 0, 0.5, 0.5]], "relaxed_in": "r²SCAN", "starting_structure": "a measured one from the Crystallography Open Database"}, "ground_state": {"method": "r²SCAN", "program": "our DFT code", "energy_above_hull_meV_per_atom": 105, "magnetic_order": "none"}, "run_times": {"this_property": ["Our DFT code, r²SCAN single point with Bader charges (4 atoms, 2,916 k-points): 16 s on 4 vCPUs (AMD EPYC)."]}}